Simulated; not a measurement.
{"formula": "EuC2", "space_group": "I4/mmm", "property": "plasma frequency and Fermi velocity", "method": {"name": "r²SCAN", "program": "The DFT code and BoltzTraP2 26.3.1", "known_error": "In our tests on 28 metals, its plasma frequencies missed the measured ones by 13% in the median and were mostly too high, most of all in the magnets Fe and FeSn, at 1.7 and 2.6 times the measured."}, "notes": ["BoltzTraP2 interpolated the bands from 676 irreducible k-points. The sums over the Fermi surface are at 300 K, without spin–orbit coupling. The plasma frequency is Drude's, unscreened. All electrons are taken to have one mean free path λ, which isn't calculated. Correlations that make electrons heavier are left out.", "These are the figures of the magnetic order that is given, and can change much with that order.", "The remaining notes are on the crystal's structure and ground state.", "r²SCAN puts Eu's filled 4f levels too high, which narrows the gap of a compound of divalent Eu or closes it, and its volume can be 5% too small. It also binds trivalent Eu too weakly, by about 0.6 eV for each Eu atom beyond its usual error, in our test against measurement.", "r²SCAN can choose the wrong magnetic order in a metal."], "structure": {"cell": {"a": 3.918, "c": 6.536}, "sites": [["Eu", "2a", 0, 0, 0], ["C", "4e", 0, 0, 0.4032]], "relaxed_in": "r²SCAN", "starting_structure": "a calculated one from the Materials Project"}, "values": {"plasma_frequency_eV": 1.15, "rms_fermi_velocity_1e5_m_per_s": 0.98, "resistivity_times_mean_free_path_1e-16_ohm_m2": 49.2, "lowest_plasma_frequency_eV": 0.83, "highest_plasma_frequency_eV": 1.28, "resistivity_times_mean_free_path_along_best_axis_1e-16_ohm_m2": 36.7, "resistivity_times_mean_free_path_along_worst_axis_1e-16_ohm_m2": 157}, "ground_state": {"method": "r²SCAN", "program": "dft", "energy_above_hull_meV_per_atom": 37, "magnetic_order": "antiferromagnetic"}, "notes_on_the_results": {"notes": ["The plasma frequency is 1.28 eV in the ab plane and 0.83 along c, with a root mean square of 1.15. On their own k-mesh, these sums have 0.87 states per eV and atom at the Fermi level.", "The resistivity times λ is 36.7 × 10⁻¹⁶ Ω m² in the ab plane and 157 along c, with a harmonic mean of 49.2."]}, "run_times": {"this_property": ["r²SCAN single point with band energies, 8 runs (12 atoms, 1,152 k-points, spin-polarised): from 21 s (bands at 56 k-points) to 40 s (bands at 338 k-points) on 16 vCPUs (AMD EPYC), summing to 4.5 min.", "BoltzTraP2, band interpolation and Boltzmann transport, 4 runs (12 atoms, 32 bands): from 16 s (270 irreducible k-points) to 29 s (56 irreducible k-points) on 4 vCPUs (AMD EPYC), summing to 83 s.", "Together these used 77 vCPU-minutes."]}}